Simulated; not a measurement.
{"material": "amorphous SiO₂/largely crystalline HfO₂ with an oxide layer of 50% Ta and 50% V", "family": "dipole layers between amorphous silica and largely crystalline hafnia", "design": {"dopant": "Ta", "codopant": "V", "share": 50}, "added_cations_1e14_per_cm2": {"Ta": 3.63, "V": 3.63}, "method": "Learned potentials made this structure. NEP89 quenched the two films, and PET-MAD relaxed them, and then, with every mass set to 25 u, melted the middle of the stack at 5000 K, held it at 3200 K for 4.5 ps, cooled it to 1400 K in 9 ps and then to 100 K, and relaxed it. r²SCAN at 500 eV (PAW, Γ point, dipole correction) then relaxed it for up to 12 steps, towards 0.12 eV/Å. Atoms tagged 0 stayed where the potentials put them, and those tagged 2 moved as one body. The undoped stacks' and crystalline oxides' values were calculated beforehand in the DFT code, with the same PAW files. A threshold shift is the vacuum step of a blank, which is the same stack with a layer of HfO₂, less this stack's.", "check_against_measurements": "This method missed its check: for six elements, differences between mean shifts were 0.32 V off, where 0.25 was allowed and predicting no change gives 0.44. That supports a large change's direction, and not its size. The other quantities are unchecked. No measured shift was compared for V.", "limits": "There is no silicon channel, gate metal or fixed charge, and the layer was put at the interface by hand. The potentials have no explicit long-range electrostatics. PET-MAD's energies favour large dipoles more than r²SCAN's do, so it probably exaggerates differences between layers. The slab's free faces can set its gap. The melt's height is fixed by an assumed volume for each oxide, which the added thickness mostly repeats.", "note": "This is one small glass. Its step scatters from glass to glass by 0.6 to 1.2 V, depending on the layer, so only the mean of many is a prediction. A state's shares are as the DFT code divides it among the atoms, and another division would give other shares.", "zero_of_the_shifts": "The blank only adds HfO₂ to HfO₂, which should shift nothing, yet its vacuum step lies 0.26 ± 0.05 V from that of the stack with no layer, for an unknown cause. So the zero of these shifts is unsure by about that much, and those from the blank were mostly more negative than the measured ones.", "threshold_shift_of_all_cells_V": {"mean": -0.324, "standard_error": 0.056, "cells": 124, "mean_from_the_stack_with_no_layer": -0.07}, "r2SCAN": {"vacuum_step_hafnia_less_silica_eV": -0.307, "slab_gap_eV": 1.967, "highest_filled_state_shares": {"O": 0.94, "Si": 0.0, "Hf": 0.04, "V": 0.02, "Ta": 0.0}, "lowest_empty_state_shares": {"O": 0.28, "Si": 0.01, "Hf": 0.02, "V": 0.67, "Ta": 0.02}, "threshold_shift_V": -0.489, "largest_force_left_eV_per_angstrom": 0.038, "dopants": {"Ta": {"effective_coordination_number": 4.81, "oxygen_bond_angstrom": 1.921, "share_of_its_oxygens_on_Si": 0.22, "share_of_its_oxygens_on_Hf": 0.44}, "V": {"effective_coordination_number": 3.88, "oxygen_bond_angstrom": 1.726, "share_of_its_oxygens_on_Si": 0.12, "share_of_its_oxygens_on_Hf": 0.59}}, "Si_O_Si_bridges": 45, "oxygens_on_one_Si": 6, "O_O_bonds": 0}, "structure_from_the_learned_potentials": {"cell_angstrom": [10.5, 10.5, 30.0], "elements": "O Si O O Si O O O Si O O O Si Si O O Si O O Si Si Si O O O O O O O Si Si O O Si O Si Si O Si O O O O O O O Si O O Si O Si O Si O Si O O O Si O O O Si O O Si Si O O O O O O Hf O O Hf O Hf O Hf O O Hf O O O O O O Hf O O Hf Hf O O Hf O Hf O O O O O O Hf Hf Hf O Hf O Hf Hf O Hf O O O O Hf O O O Hf Hf O O Hf O O O Hf O O Hf O O O Hf O O O V O O Ta V O O Ta O O O Ta O O O V O O O O O Ta O V O O O O", "tags": "1110100111100111100000000110110111001101000010001111101001101001000010112221222212112121221121211111221121111122211211221122122112221211122212211111111111111111111111111111", "positions_angstrom": [[1.425, 9.437, 11.32], [10.339, 9.531, 11.711], [5.989, 6.193, 9.273], [5.727, 4.44, 7.472], [5.016, 8.81, 11.376], [9.86, 3.636, 6.072], [4.069, 10.345, 7.811], [7.853, 7.686, 10.816], [1.705, 2.488, 13.546], [6.947, 3.924, 9.899], [7.76, 6.37, 13.371], [3.89, 1.062, 5.468], [5.192, 7.603, 6.256], [6.077, 1.049, 10.911], [0.983, 4.515, 9.96], [3.273, 5.7, 9.219], [1.665, 5.884, 9.414], [2.062, 2.992, 5.821], [9.553, 6.292, 6.23], [6.739, 4.906, 8.629], [4.602, 10.347, 6.265], [10.162, 10.208, 6.698], [0.714, 2.523, 8.008], [4.682, 3.587, 5.384], [3.867, 2.398, 7.727], [3.536, 4.264, 16.857], [2.33, 1.261, 12.684], [0.279, 1.008, 5.901], [8.832, 2.208, 9.114], [8.468, 8.618, 9.577], [3.622, 2.554, 6.107], [1.596, 6.884, 10.707], [4.878, 1.532, 11.899], [7.371, 7.646, 12.403], [6.201, 0.14, 6.433], [4.479, 6.776, 9.1], [1.482, 7.888, 11.957], [0.509, 1.902, 10.471], [4.22, 1.172, 8.753], [3.22, 0.942, 10.047], [7.399, 4.626, 5.496], [4.439, 8.884, 5.558], [8.222, 4.952, 7.943], [5.248, 6.187, 5.462], [5.692, 1.424, 9.369], [1.017, 6.368, 7.938], [5.783, 4.693, 5.879], [9.318, 7.638, 8.566], [8.867, 3.849, 15.233], [0.373, 3.459, 11.03], [3.852, 9.689, 12.08], [3.458, 0.734, 11.67], [2.044, 9.608, 15.694], [8.778, 4.847, 6.396], [6.141, 9.916, 10.942], [7.301, 9.563, 6.936], [8.658, 9.953, 6.157], [1.09, 3.533, 12.464], [2.413, 7.71, 13.283], [10.303, 7.266, 7.322], [7.45, 1.779, 11.311], [10.142, 0.188, 8.252], [4.367, 7.405, 7.626], [8.124, 2.934, 10.377], [7.586, 9.566, 8.538], [0.325, 8.695, 6.668], [10.347, 1.604, 9.019], [0.586, 2.57, 6.393], [9.274, 3.727, 11.212], [6.732, 8.081, 6.533], [9.35, 9.679, 10.461], [4.333, 7.984, 10.171], [8.775, 9.478, 22.602], [5.276, 6.756, 22.801], [1.777, 8.23, 24.187], [6.813, 7.795, 20.552], [3.518, 1.834, 24.61], [0.022, 0.393, 23.08], [5.269, 4.226, 22.604], [0.023, 5.642, 23.087], [0.346, 2.948, 17.311], [5.278, 8.229, 24.191], [3.25, 3.279, 19.667], [2.859, 3.191, 14.457], [7.024, 0.392, 23.088], [3.305, 8.247, 20.381], [7.022, 1.831, 24.616], [2.621, 1.592, 17.045], [0.026, 9.525, 24.554], [1.774, 6.755, 22.799], [5.365, 1.383, 17.844], [9.013, 4.15, 20.484], [1.772, 1.506, 22.795], [8.165, 2.023, 17.431], [8.77, 2.978, 24.191], [1.758, 4.602, 20.376], [8.501, 7.907, 18.691], [7.788, 9.044, 13.173], [3.815, 1.447, 19.097], [5.557, 5.119, 18.612], [1.77, 2.977, 24.188], [7.029, 9.525, 24.564], [1.766, 0.67, 19.183], [3.548, 5.421, 21.002], [3.525, 7.086, 24.61], [4.688, 9.181, 15.587], [1.074, 4.958, 15.948], [5.107, 4.221, 20.414], [6.964, 1.167, 19.076], [7.207, 6.376, 19.001], [0.022, 1.831, 24.612], [3.524, 5.642, 23.086], [8.775, 6.756, 22.8], [1.561, 9.306, 20.385], [10.297, 1.398, 19.226], [8.773, 1.508, 22.798], [9.504, 9.032, 17.364], [0.02, 5.447, 21.042], [3.528, 9.528, 24.562], [0.027, 7.083, 24.615], [10.489, 0.309, 20.94], [8.572, 9.024, 20.517], [5.281, 9.476, 22.605], [5.274, 1.504, 22.802], [7.007, 5.137, 20.839], [8.777, 8.229, 24.188], [7.023, 5.641, 23.089], [5.511, 7.475, 17.568], [8.49, 2.296, 19.955], [3.523, 0.392, 23.085], [7.013, 4.274, 24.565], [1.78, 9.477, 22.601], [1.455, 5.644, 18.636], [5.27, 2.98, 24.19], [7.027, 0.02, 20.943], [10.439, 8.265, 20.642], [5.084, 9.038, 20.612], [8.764, 4.228, 22.607], [7.027, 7.082, 24.616], [1.77, 4.226, 22.605], [5.099, 5.485, 16.601], [0.015, 4.274, 24.561], [3.519, 4.277, 24.562], [7.296, 6.041, 16.545], [1.1, 6.232, 17.074], [5.738, 7.741, 12.357], [0.94, 9.047, 18.218], [7.639, 5.206, 14.95], [8.895, 10.044, 14.105], [2.454, 7.218, 16.524], [5.635, 2.342, 20.125], [3.254, 8.065, 15.025], [10.353, 0.509, 17.055], [9.595, 9.087, 15.251], [3.829, 0.273, 20.816], [2.108, 3.239, 16.228], [8.79, 10.354, 18.938], [4.422, 6.616, 15.081], [10.031, 0.114, 12.871], [5.661, 9.138, 17.151], [7.231, 9.367, 16.679], [10.374, 8.002, 12.38], [8.464, 0.981, 14.856], [8.67, 5.124, 18.844], [3.514, 9.831, 17.874], [9.488, 2.174, 16.197], [10.189, 7.092, 16.84], [2.018, 10.261, 17.29], [6.018, 4.399, 15.067], [5.868, 9.726, 18.858], [0.379, 3.127, 20.103], [0.686, 2.185, 14.799]]}, "structure_after_r2SCAN": {"cell_angstrom": [10.5, 10.5, 30.0], "elements": "O Si O O Si O O O Si O O O Si Si O O Si O O Si Si Si O O O O O O O Si Si O O Si O Si Si O Si O O O O O O O Si O O Si O Si O Si O Si O O O Si O O O Si O O Si Si O O O O O O Hf O O Hf O Hf O Hf O O Hf O O O O O O Hf O O Hf Hf O O Hf O Hf O O O O O O Hf Hf Hf O Hf O Hf Hf O Hf O O O O Hf O O O Hf Hf O O Hf O O O Hf O O Hf O O O Hf O O O V O O Ta V O O Ta O O O Ta O O O V O O O O O Ta O V O O O O", "tags": "1110100111100111100000000110110111001101000010001111101001101001000010112221222212112121221121211111221121111122211211221122122112221211122212211111111111111111111111111111", "positions_angstrom": [[1.45, 9.458, 11.165], [10.383, 9.611, 11.604], [5.99, 6.196, 9.267], [5.727, 4.44, 7.472], [4.994, 8.837, 11.342], [9.86, 3.636, 6.072], [4.069, 10.345, 7.811], [7.841, 7.724, 10.744], [1.766, 2.598, 13.413], [6.944, 3.921, 9.893], [7.836, 6.488, 13.219], [3.89, 1.062, 5.468], [5.192, 7.603, 6.256], [6.087, 1.064, 10.872], [0.962, 4.501, 9.848], [3.28, 5.692, 9.216], [1.668, 5.871, 9.376], [2.062, 2.992, 5.821], [9.553, 6.292, 6.23], [6.739, 4.906, 8.629], [4.602, 10.347, 6.265], [10.162, 10.208, 6.698], [0.714, 2.523, 8.008], [4.682, 3.587, 5.384], [3.867, 2.398, 7.727], [3.529, 4.49, 16.632], [2.344, 1.316, 12.616], [0.279, 1.008, 5.901], [8.835, 2.217, 9.092], [8.484, 8.64, 9.549], [3.622, 2.554, 6.107], [1.528, 6.874, 10.638], [4.909, 1.56, 11.872], [7.375, 7.755, 12.32], [6.201, 0.14, 6.433], [4.479, 6.776, 9.1], [1.461, 7.922, 11.842], [0.509, 1.911, 10.458], [4.22, 1.172, 8.753], [3.231, 0.952, 10.037], [7.399, 4.626, 5.496], [4.439, 8.884, 5.558], [8.222, 4.952, 7.943], [5.248, 6.187, 5.462], [5.698, 1.451, 9.336], [1.017, 6.368, 7.938], [5.783, 4.693, 5.879], [9.318, 7.638, 8.566], [8.935, 3.97, 14.966], [0.375, 3.489, 10.958], [3.864, 9.729, 12.092], [3.491, 0.771, 11.653], [2.104, 9.848, 15.39], [8.778, 4.847, 6.396], [6.1, 9.934, 10.862], [7.301, 9.563, 6.936], [8.658, 9.953, 6.157], [1.167, 3.642, 12.331], [2.425, 7.743, 13.114], [10.303, 7.266, 7.322], [7.471, 1.769, 11.279], [10.142, 0.188, 8.252], [4.367, 7.405, 7.626], [8.131, 2.938, 10.358], [7.586, 9.566, 8.538], [0.325, 8.695, 6.668], [10.347, 1.604, 9.019], [0.586, 2.57, 6.393], [9.28, 3.743, 11.177], [6.732, 8.081, 6.533], [9.346, 9.729, 10.398], [4.297, 7.99, 10.159], [8.756, 9.731, 22.277], [5.257, 7.008, 22.476], [1.758, 8.482, 23.862], [6.798, 8.026, 20.254], [3.499, 2.086, 24.286], [0.004, 0.646, 22.756], [5.25, 4.478, 22.279], [0.004, 5.894, 22.762], [0.359, 3.149, 17.084], [5.259, 8.481, 23.866], [3.228, 3.502, 19.364], [2.92, 3.326, 14.28], [7.005, 0.644, 22.763], [3.316, 8.468, 20.078], [7.003, 2.084, 24.291], [2.651, 1.786, 16.802], [0.007, 9.777, 24.229], [1.755, 7.007, 22.474], [5.366, 1.587, 17.541], [9.008, 4.365, 20.183], [1.753, 1.758, 22.47], [8.172, 2.213, 17.154], [8.751, 3.23, 23.867], [1.741, 4.823, 20.086], [8.524, 8.095, 18.42], [7.781, 9.182, 13.021], [3.811, 1.677, 18.789], [5.56, 5.325, 18.328], [1.751, 3.23, 23.863], [7.01, 9.777, 24.239], [1.746, 0.856, 18.878], [3.528, 5.653, 20.678], [3.506, 7.338, 24.286], [4.739, 9.384, 15.328], [1.08, 5.144, 15.634], [5.084, 4.443, 20.114], [6.963, 1.387, 18.774], [7.216, 6.573, 18.713], [0.003, 2.083, 24.287], [3.505, 5.894, 22.761], [8.756, 7.008, 22.475], [1.575, 9.525, 20.095], [10.293, 1.622, 18.957], [8.754, 1.761, 22.473], [9.532, 9.21, 17.107], [0.006, 5.682, 20.714], [3.509, 9.78, 24.237], [0.008, 7.335, 24.29], [10.476, 0.534, 20.639], [8.571, 9.243, 20.222], [5.262, 9.728, 22.281], [5.255, 1.757, 22.477], [6.999, 5.368, 20.527], [8.758, 8.481, 23.863], [7.004, 5.893, 22.764], [5.556, 7.667, 17.266], [8.484, 2.512, 19.651], [3.504, 0.644, 22.76], [6.994, 4.526, 24.24], [1.761, 9.729, 22.276], [1.429, 5.823, 18.309], [5.251, 3.232, 23.865], [7.007, 0.244, 20.618], [10.446, 8.502, 20.337], [5.092, 9.264, 20.299], [8.745, 4.48, 22.282], [7.008, 7.334, 24.291], [1.751, 4.479, 22.28], [5.13, 5.648, 16.328], [-0.004, 4.526, 24.236], [3.5, 4.529, 24.237], [7.335, 6.198, 16.33], [1.084, 6.417, 16.758], [5.742, 7.79, 12.31], [0.977, 9.213, 17.903], [7.699, 5.328, 14.766], [8.901, 10.209, 13.911], [2.436, 7.438, 16.256], [5.615, 2.57, 19.803], [3.287, 8.258, 14.794], [10.378, 0.69, 16.773], [9.692, 9.274, 14.999], [3.818, 0.494, 20.488], [2.119, 3.442, 16.029], [8.794, 10.555, 18.635], [4.458, 6.812, 14.858], [10.065, 0.253, 12.695], [5.751, 9.318, 16.842], [7.323, 9.514, 16.337], [10.376, 8.101, 12.296], [8.46, 1.15, 14.626], [8.67, 5.314, 18.535], [3.52, 10.027, 17.604], [9.526, 2.337, 15.955], [10.162, 7.26, 16.532], [2.038, 10.448, 17.012], [6.057, 4.545, 14.846], [5.92, 9.921, 18.52], [0.371, 3.34, 19.834], [0.72, 2.326, 14.622]]}, "run_times": ["melt and quench of 2 cells with the learned potential PET-MAD, 64 runs (172 atoms): 1,992 to 7,139 s each on 4 vCPUs (AMD EPYC, Intel Xeon).", "r²SCAN relaxation, 128 runs (172 atoms): 123 to 1,000 s each on 16 vCPUs (AMD EPYC, Intel Xeon).", "HSE06 single point, 4 runs (172 atoms): 624 to 1,039 s each on 16 vCPUs (AMD EPYC, Intel Xeon)."]}